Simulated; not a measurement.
{"material": "amorphous La₀.₆Hf₀.₄O₁.₇ on GaN", "family": "amorphous insulators on GaN and silicon carbide", "design": {"channel": "GaN", "host": "La", "guest": "Hf", "share": 0.4, "nitrogen": 0}, "what": "one periodic stack of amorphous La₀.₆Hf₀.₄O₁.₇ and GaN(0001), with two interfaces", "formula": "Ga120Hf15La22H18N120O72", "method": "Quenched from the melt with the learned potential PET-MAD, and partly relaxed in r²SCAN with the channel's inner planes held. The barriers use this stack's line-up, HSE06 edges for the channel, and dielectric-dependent PBE0 edges for the vibrating glass. The channel is two mirrored halves, whose backs are capped with hydrogen and face each other across a gap.", "check_against_measurements": {"summary": "Barriers for holes were compared with 18 photoemission values from three groups, mostly of simple oxides on GaN. A change of insulator within one group's values was 0.63 eV off, against 1.03 eV for predicting no change, but among the metal oxides alone it was hardly better than predicting no change. Barriers for electrons failed the same check (1.6 eV off, no better than no change), and oxynitrides, the interface's own dipole and the other properties are unchecked.", "properties": {"barrier for holes": {"bar": "missed, with an error in a change of 0.63 eV, where 0.5 was allowed and predicting no change gives 1.03", "least_change_taken_as_resolved": "0.65 eV"}}, "failed": {"barrier for electrons": "an error in a change of 1.63 eV, against a bar of 0.50 and 1.60 for predicting no change"}}, "known_limit": "Against 12 measured cases on GaN and SiC, ten of this method's conduction edges were within about 0.8 eV, as often high as low. MgO's was about 3 eV too low, and that of an oxide of Al and Ti 1.5 eV too high. So a change in the barrier for electrons between insulators was no better than predicting none.", "caveats": ["By our own rule, a cell is partly crystallised if its cations' strongest Bragg peak is over half a perfect crystal's. Glassy ones have 0.15 to 0.4 of it, and some lie between.", "The hybrid's gaps of these glasses can miss those of real films by about 2 eV either way. Silica's is 9.9 eV against a measured 8.9 (Afanas'ev and Stesmans, 2000), and MgO's barriers on GaN are 2.3 eV for holes and 0.1 for electrons, against a measured 1.2 and 2.8 (Supardan and colleagues, 2019)."], "against_photoemission": "This very pair wasn't compared. In the check's La₂O₃ on GaN, the barrier for holes is 0.97 eV below one group's measured value. This design may miss by another amount.", "quench_ps": 13.8, "partly_crystallised": false, "strongest_bragg_peak_of_the_cations": 0.449, "barriers_ev": {"electrons": 1.548, "holes": 0.966}, "r2scan_gap_at_one_k_point_ev": 2.101, "largest_force_left_ev_angstrom": 0.051, "structure_from_learned_potential": {"lattice_angstrom": [[9.567, 5.524, 0.0], [-9.567, 5.524, 0.0], [0.0, 0.0, 46.226]], "sites_fractional": [["Ga", 0.0021, 0.4968, 0.6062], ["Ga", 0.1518, 0.8247, 0.6073], ["Ga", 0.9964, 0.9964, 0.6086], ["Ga", 0.1637, 0.3274, 0.6065], ["Ga", 0.3334, 0.6632, 0.6056], ["Ga", 0.3288, 0.163, 0.608], ["Ga", 0.4993, 0.4982, 0.6069], ["Ga", 0.6617, 0.8365, 0.608], ["Ga", 0.4836, 0.9887, 0.6074], ["Ga", 0.6658, 0.3299, 0.607], ["Ga", 0.8265, 0.6686, 0.6058], ["Ga", 0.8321, 0.1636, 0.6061], ["N", 0.1664, 0.6645, 0.593], ["N", 0.3213, 0.9945, 0.5937], ["N", 0.1638, 0.1629, 0.5934], ["N", 0.3303, 0.4939, 0.5932], ["N", 0.4952, 0.831, 0.5924], ["N", 0.4979, 0.33, 0.5937], ["N", 0.6586, 0.6672, 0.5929], ["N", 0.8321, 0.9978, 0.5934], ["N", 0.6593, 0.1587, 0.5945], ["N", 0.8329, 0.4993, 0.594], ["N", 0.9927, 0.8321, 0.5923], ["N", 0.999, 0.3295, 0.5925], ["Ga", 0.167, 0.6669, 0.5507], ["Ga", 0.3316, 0.9993, 0.5512], ["Ga", 0.1662, 0.1657, 0.5511], ["Ga", 0.3331, 0.4991, 0.5507], ["Ga", 0.5, 0.8333, 0.5506], ["Ga", 0.4995, 0.3328, 0.5511], ["Ga", 0.6654, 0.6671, 0.5508], ["Ga", 0.8336, 0.9992, 0.5511], ["Ga", 0.6655, 0.1652, 0.5513], ["Ga", 0.8335, 0.5002, 0.5511], ["Ga", 0.9995, 0.8339, 0.5506], ["Ga", 0.0002, 0.3328, 0.5504], ["N", 0.0, 0.5, 0.5369], ["N", 0.1667, 0.8333, 0.5369], ["N", 0.0, 0.0, 0.5369], ["N", 0.1667, 0.3333, 0.5369], ["N", 0.3333, 0.6667, 0.5369], ["N", 0.3333, 0.1667, 0.5369], ["N", 0.5, 0.5, 0.5369], ["N", 0.6667, 0.8333, 0.5369], ["N", 0.5, 0.0, 0.5369], ["N", 0.6667, 0.3333, 0.5369], ["N", 0.8333, 0.6667, 0.5369], ["N", 0.8333, 0.1667, 0.5369], ["Ga", 0.0, 0.5, 0.4946], ["Ga", 0.1667, 0.8333, 0.4946], ["Ga", 0.0, 0.0, 0.4946], ["Ga", 0.1667, 0.3333, 0.4946], ["Ga", 0.3333, 0.6667, 0.4946], ["Ga", 0.3333, 0.1667, 0.4946], ["Ga", 0.5, 0.5, 0.4946], ["Ga", 0.6667, 0.8333, 0.4946], ["Ga", 0.5, 0.0, 0.4946], ["Ga", 0.6667, 0.3333, 0.4946], ["Ga", 0.8333, 0.6667, 0.4946], ["Ga", 0.8333, 0.1667, 0.4946], ["N", 0.1667, 0.6667, 0.4807], ["N", 0.3333, 1.0, 0.4807], ["N", 0.1667, 0.1667, 0.4807], ["N", 0.3333, 0.5, 0.4807], ["N", 0.5, 0.8333, 0.4807], ["N", 0.5, 0.3333, 0.4807], ["N", 0.6667, 0.6667, 0.4807], ["N", 0.8333, 1.0, 0.4807], ["N", 0.6667, 0.1667, 0.4807], ["N", 0.8333, 0.5, 0.4807], ["N", 0.0, 0.8333, 0.4807], ["N", 1.0, 0.3333, 0.4807], ["Ga", 0.1667, 0.6667, 0.4384], ["Ga", 0.3333, 1.0, 0.4384], ["Ga", 0.1667, 0.1667, 0.4384], ["Ga", 0.3333, 0.5, 0.4384], ["Ga", 0.5, 0.8333, 0.4384], ["Ga", 0.5, 0.3333, 0.4384], ["Ga", 0.6667, 0.6667, 0.4384], ["Ga", 0.8333, 1.0, 0.4384], ["Ga", 0.6667, 0.1667, 0.4384], ["Ga", 0.8333, 0.5, 0.4384], ["Ga", 0.0, 0.8333, 0.4384], ["Ga", 1.0, 0.3333, 0.4384], ["N", 0.0, 0.5, 0.4246], ["N", 0.1667, 0.8333, 0.4246], ["N", 0.0, 0.0, 0.4246], ["N", 0.1667, 0.3333, 0.4246], ["N", 0.3333, 0.6667, 0.4246], ["N", 0.3333, 0.1667, 0.4246], ["N", 0.5, 0.5, 0.4246], ["N", 0.6667, 0.8333, 0.4246], ["N", 0.5, 0.0, 0.4246], ["N", 0.6667, 0.3333, 0.4246], ["N", 0.8333, 0.6667, 0.4246], ["N", 0.8333, 0.1667, 0.4246], ["Ga", 0.0, 0.5, 0.3822], ["Ga", 0.1667, 0.8333, 0.3822], ["Ga", 0.0, 0.0, 0.3822], ["Ga", 0.1667, 0.3333, 0.3822], ["Ga", 0.3333, 0.6667, 0.3822], ["Ga", 0.3333, 0.1667, 0.3822], ["Ga", 0.5, 0.5, 0.3822], ["Ga", 0.6667, 0.8333, 0.3822], ["Ga", 0.5, 0.0, 0.3822], ["Ga", 0.6667, 0.3333, 0.3822], ["Ga", 0.8333, 0.6667, 0.3822], ["Ga", 0.8333, 0.1667, 0.3822], ["N", 0.1667, 0.6667, 0.3684], ["N", 0.3333, 1.0, 0.3684], ["N", 0.1667, 0.1667, 0.3684], ["N", 0.3333, 0.5, 0.3684], ["N", 0.5, 0.8333, 0.3684], ["N", 0.5, 0.3333, 0.3684], ["N", 0.6667, 0.6667, 0.3684], ["N", 0.8333, 1.0, 0.3684], ["N", 0.6667, 0.1667, 0.3684], ["N", 0.8333, 0.5, 0.3684], ["N", 0.0, 0.8333, 0.3684], ["N", 1.0, 0.3333, 0.3684], ["H", 0.3333, 1.0, 0.3463], ["H", 0.1667, 0.1667, 0.3463], ["H", 0.3333, 0.5, 0.3463], ["H", 0.5, 0.8333, 0.3463], ["H", 0.6667, 0.6667, 0.3463], ["H", 0.6667, 0.1667, 0.3463], ["H", 0.8333, 0.5, 0.3463], ["H", 0.0, 0.8333, 0.3463], ["H", 1.0, 0.3333, 0.3463], ["Ga", 0.9929, 0.4959, 0.9993], ["Ga", 0.1666, 0.8282, 0.9994], ["Ga", 0.9978, 0.9971, 0.9975], ["Ga", 0.1643, 0.331, 0.9979], ["Ga", 0.335, 0.6674, 0.0007], ["Ga", 0.3335, 0.1654, 0.9977], ["Ga", 0.5004, 0.4995, 0.009], ["Ga", 0.6612, 0.8284, 0.0002], ["Ga", 0.5039, 0.9986, 0.9989], ["Ga", 0.6677, 0.3396, 0.0], ["Ga", 0.8349, 0.6669, 0.0011], ["Ga", 0.8294, 0.1646, 0.0084], ["N", 0.1634, 0.6597, 0.0138], ["N", 0.3358, 0.9996, 0.0124], ["N", 0.1649, 0.1645, 0.0121], ["N", 0.3303, 0.4961, 0.014], ["N", 0.4999, 0.8331, 0.0149], ["N", 0.4971, 0.3302, 0.0146], ["N", 0.6673, 0.6663, 0.0156], ["N", 0.831, 0.9968, 0.0136], ["N", 0.6653, 0.1709, 0.0145], ["N", 0.8326, 0.5005, 0.0149], ["N", 0.0021, 0.8356, 0.0136], ["N", 0.9994, 0.3315, 0.0138], ["Ga", 0.166, 0.6662, 0.0559], ["Ga", 0.3335, 0.9997, 0.0552], ["Ga", 0.1666, 0.166, 0.0549], ["Ga", 0.3309, 0.4996, 0.057], ["Ga", 0.5, 0.8337, 0.0564], ["Ga", 0.4992, 0.3305, 0.0572], ["Ga", 0.6688, 0.6683, 0.0577], ["Ga", 0.8338, 0.9977, 0.0568], ["Ga", 0.6642, 0.1669, 0.0571], ["Ga", 0.8337, 0.5002, 0.0565], ["Ga", 0.0013, 0.8343, 0.0558], ["Ga", 0.0021, 0.3355, 0.0568], ["N", 0.0, 0.5, 0.07], ["N", 0.1667, 0.8333, 0.07], ["N", 0.0, 0.0, 0.07], ["N", 0.1667, 0.3333, 0.07], ["N", 0.3333, 0.6667, 0.07], ["N", 0.3333, 0.1667, 0.07], ["N", 0.5, 0.5, 0.07], ["N", 0.6667, 0.8333, 0.07], ["N", 0.5, 0.0, 0.07], ["N", 0.6667, 0.3333, 0.07], ["N", 0.8333, 0.6667, 0.07], ["N", 0.8333, 0.1667, 0.07], ["Ga", 0.0, 0.5, 0.1124], ["Ga", 0.1667, 0.8333, 0.1124], ["Ga", 0.0, 0.0, 0.1124], ["Ga", 0.1667, 0.3333, 0.1124], ["Ga", 0.3333, 0.6667, 0.1124], ["Ga", 0.3333, 0.1667, 0.1124], ["Ga", 0.5, 0.5, 0.1124], ["Ga", 0.6667, 0.8333, 0.1124], ["Ga", 0.5, 0.0, 0.1124], ["Ga", 0.6667, 0.3333, 0.1124], ["Ga", 0.8333, 0.6667, 0.1124], ["Ga", 0.8333, 0.1667, 0.1124], ["N", 0.1667, 0.6667, 0.1262], ["N", 0.3333, 1.0, 0.1262], ["N", 0.1667, 0.1667, 0.1262], ["N", 0.3333, 0.5, 0.1262], ["N", 0.5, 0.8333, 0.1262], ["N", 0.5, 0.3333, 0.1262], ["N", 0.6667, 0.6667, 0.1262], ["N", 0.8333, 1.0, 0.1262], ["N", 0.6667, 0.1667, 0.1262], ["N", 0.8333, 0.5, 0.1262], ["N", 0.0, 0.8333, 0.1262], ["N", 1.0, 0.3333, 0.1262], ["Ga", 0.1667, 0.6667, 0.1686], ["Ga", 0.3333, 1.0, 0.1686], ["Ga", 0.1667, 0.1667, 0.1686], ["Ga", 0.3333, 0.5, 0.1686], ["Ga", 0.5, 0.8333, 0.1686], ["Ga", 0.5, 0.3333, 0.1686], ["Ga", 0.6667, 0.6667, 0.1686], ["Ga", 0.8333, 1.0, 0.1686], ["Ga", 0.6667, 0.1667, 0.1686], ["Ga", 0.8333, 0.5, 0.1686], ["Ga", 0.0, 0.8333, 0.1686], ["Ga", 1.0, 0.3333, 0.1686], ["N", 0.0, 0.5, 0.1824], ["N", 0.1667, 0.8333, 0.1824], ["N", 0.0, 0.0, 0.1824], ["N", 0.1667, 0.3333, 0.1824], ["N", 0.3333, 0.6667, 0.1824], ["N", 0.3333, 0.1667, 0.1824], ["N", 0.5, 0.5, 0.1824], ["N", 0.6667, 0.8333, 0.1824], ["N", 0.5, 0.0, 0.1824], ["N", 0.6667, 0.3333, 0.1824], ["N", 0.8333, 0.6667, 0.1824], ["N", 0.8333, 0.1667, 0.1824], ["Ga", 0.0, 0.5, 0.2247], ["Ga", 0.1667, 0.8333, 0.2247], ["Ga", 0.0, 0.0, 0.2247], ["Ga", 0.1667, 0.3333, 0.2247], ["Ga", 0.3333, 0.6667, 0.2247], ["Ga", 0.3333, 0.1667, 0.2247], ["Ga", 0.5, 0.5, 0.2247], ["Ga", 0.6667, 0.8333, 0.2247], ["Ga", 0.5, 0.0, 0.2247], ["Ga", 0.6667, 0.3333, 0.2247], ["Ga", 0.8333, 0.6667, 0.2247], ["Ga", 0.8333, 0.1667, 0.2247], ["N", 0.1667, 0.6667, 0.2386], ["N", 0.3333, 1.0, 0.2386], ["N", 0.1667, 0.1667, 0.2386], ["N", 0.3333, 0.5, 0.2386], ["N", 0.5, 0.8333, 0.2386], ["N", 0.5, 0.3333, 0.2386], ["N", 0.6667, 0.6667, 0.2386], ["N", 0.8333, 1.0, 0.2386], ["N", 0.6667, 0.1667, 0.2386], ["N", 0.8333, 0.5, 0.2386], ["N", 0.0, 0.8333, 0.2386], ["N", 1.0, 0.3333, 0.2386], ["H", 0.3333, 1.0, 0.2606], ["H", 0.1667, 0.1667, 0.2606], ["H", 0.3333, 0.5, 0.2606], ["H", 0.5, 0.8333, 0.2606], ["H", 0.6667, 0.6667, 0.2606], ["H", 0.6667, 0.1667, 0.2606], ["H", 0.8333, 0.5, 0.2606], ["H", 0.0, 0.8333, 0.2606], ["H", 1.0, 0.3333, 0.2606], ["O", 0.4721, 0.0157, 0.8101], ["O", 0.3786, 0.9574, 0.9122], ["Hf", 0.3674, 0.0607, 0.7288], ["Hf", 0.4029, 0.4342, 0.7366], ["O", 0.5166, 0.1871, 0.6997], ["Hf", 0.9462, 0.9406, 0.8093], ["O", 0.4052, 0.7492, 0.7874], ["La", 0.703, 0.3443, 0.7365], ["O", 0.6664, 0.6316, 0.9124], ["O", 0.6815, 0.9013, 0.7669], ["O", 0.6412, 0.5655, 0.8123], ["La", 0.5008, 0.7997, 0.7372], ["O", 0.6513, 0.4769, 0.6993], ["O", 0.3397, 0.3304, 0.6958], ["O", 0.1926, 0.0281, 0.708], ["O", 0.5013, 0.8597, 0.8735], ["O", 0.0197, 0.0065, 0.648], ["O", 0.1686, 0.3215, 0.6488], ["O", 0.2308, 0.7953, 0.8365], ["La", 0.1482, 0.3111, 0.8052], ["O", 0.3237, 0.5706, 0.9062], ["O", 0.6586, 0.3593, 0.9612], ["O", 0.1971, 0.9986, 0.8758], ["O", 0.9598, 0.7773, 0.9116], ["O", 0.9688, 0.1993, 0.8769], ["Hf", 0.5141, 0.3291, 0.6714], ["O", 0.7323, 0.8607, 0.8195], ["Hf", 0.7966, 0.538, 0.8053], ["Hf", 0.5663, 0.7017, 0.7994], ["La", 0.4106, 0.013, 0.8603], ["O", 0.9392, 0.1105, 0.7908], ["O", 0.7942, 0.2943, 0.9038], ["O", 0.1329, 0.106, 0.8217], ["Hf", 0.9858, 0.7517, 0.7433], ["O", 0.6656, 0.3336, 0.6474], ["O", 0.8726, 0.351, 0.7], ["O", 0.0987, 0.7747, 0.6453], ["La", 0.6399, 0.0552, 0.672], ["La", 0.5093, 0.826, 0.9266], ["O", 0.9645, 0.4722, 0.9599], ["O", 0.7479, 0.1767, 0.843], ["O", 0.1699, 0.8089, 0.9604], ["La", 0.5029, 0.4279, 0.8545], ["O", 0.3722, 0.8943, 0.7153], ["Hf", 0.9949, 0.3194, 0.6725], ["Hf", 0.8036, 0.8019, 0.934], ["O", 0.4927, 0.4891, 0.6484], ["O", 0.4327, 0.2236, 0.8311], ["La", 0.1782, 0.9796, 0.9292], ["La", 0.7432, 0.9751, 0.8637], ["Hf", 0.1227, 0.133, 0.8668], ["La", 0.9585, 0.1859, 0.9279], ["La", 0.0128, 0.753, 0.863], ["O", 0.2322, 0.4028, 0.7559], ["La", 0.8936, 0.0096, 0.7364], ["La", 0.8842, 0.5617, 0.6707], ["Hf", 0.4636, 0.1798, 0.7912], ["O", 0.0117, 0.4786, 0.646], ["La", 0.5536, 0.1758, 0.9292], ["O", 0.8462, 0.1802, 0.6462], ["Hf", 0.1582, 0.1313, 0.6752], ["O", 0.1712, 0.4908, 0.6939], ["O", 0.6579, 0.7988, 0.9618], ["O", 0.3486, 0.1813, 0.958], ["O", 0.558, 0.118, 0.7547], ["O", 0.0424, 0.6641, 0.7107], ["O", 0.6583, 0.8684, 0.6469], ["O", 0.3325, 0.1793, 0.6488], ["O", 0.4564, 0.6035, 0.7051], ["O", 0.2931, 0.9999, 0.7712], ["O", 0.8433, 0.5744, 0.7612], ["Hf", 0.8959, 0.3518, 0.8632], ["O", 0.7725, 0.9551, 0.9139], ["O", 0.5607, 0.014, 0.9613], ["O", 0.6691, 0.33, 0.7922], ["O", 0.8285, 0.6702, 0.9622], ["O", 0.9755, 0.9891, 0.9574], ["O", 0.8725, 0.8005, 0.7161], ["O", 0.158, 0.3407, 0.9584], ["O", 0.3522, 0.6679, 0.9618], ["O", 0.4331, 0.5889, 0.8305], ["O", 0.8259, 0.4844, 0.8462], ["La", 0.2495, 0.7659, 0.6733], ["O", 0.8844, 0.3088, 0.7609], ["La", 0.158, 0.6148, 0.9349], ["La", 0.0711, 0.4876, 0.7399], ["O", 0.4414, 0.9564, 0.6467], ["O", 0.3418, 0.647, 0.6459], ["O", 0.131, 0.7071, 0.7676], ["O", 0.9874, 0.9058, 0.768], ["La", 0.27, 0.6008, 0.8595], ["Hf", 0.2864, 0.8333, 0.7943], ["Hf", 0.331, 0.4952, 0.6706], ["O", 0.4912, 0.3172, 0.9002], ["O", 0.0434, 0.5564, 0.8869], ["O", 0.4319, 0.279, 0.7537], ["O", 0.0241, 0.1786, 0.6976], ["O", 0.9352, 0.745, 0.8159], ["La", 0.7309, 0.1213, 0.7913], ["O", 0.7988, 0.6726, 0.6448], ["O", 0.2619, 0.3356, 0.8562], ["O", 0.9418, 0.9424, 0.8566], ["La", 0.6953, 0.7366, 0.6794], ["La", 0.8013, 0.5135, 0.925], ["La", 0.3566, 0.3888, 0.928], ["O", 0.6893, 0.9299, 0.7066], ["O", 0.1557, 0.1803, 0.9109], ["O", 0.0605, 0.42, 0.8341], ["O", 0.5274, 0.6004, 0.761]]}, "structure_after_r2scan": {"lattice_angstrom": [[9.567, 5.524, 0.0], [-9.567, 5.524, 0.0], [0.0, 0.0, 46.226]], "sites_fractional": [["Ga", 0.0048, 0.4996, 0.606], ["Ga", 0.1559, 0.8281, 0.6069], ["Ga", 0.0012, 0.9999, 0.6085], ["Ga", 0.1672, 0.331, 0.6065], ["Ga", 0.336, 0.6667, 0.6053], ["Ga", 0.333, 0.1673, 0.6079], ["Ga", 0.5024, 0.5019, 0.6066], ["Ga", 0.665, 0.8399, 0.608], ["Ga", 0.4884, 0.9928, 0.6072], ["Ga", 0.6695, 0.3341, 0.6067], ["Ga", 0.8298, 0.672, 0.6056], ["Ga", 0.8352, 0.1665, 0.6066], ["N", 0.1689, 0.6671, 0.5926], ["N", 0.3252, 0.9981, 0.5936], ["N", 0.1677, 0.1667, 0.5933], ["N", 0.3333, 0.4973, 0.593], ["N", 0.4985, 0.8343, 0.5922], ["N", 0.5015, 0.3337, 0.5935], ["N", 0.6621, 0.6706, 0.5927], ["N", 0.8362, 0.0013, 0.5935], ["N", 0.6632, 0.1626, 0.5943], ["N", 0.8363, 0.503, 0.5937], ["N", 0.9963, 0.8351, 0.5921], ["N", 0.0019, 0.332, 0.5925], ["Ga", 0.1672, 0.6672, 0.5507], ["Ga", 0.332, 0.9998, 0.5513], ["Ga", 0.1666, 0.1662, 0.5512], ["Ga", 0.3333, 0.4994, 0.5508], ["Ga", 0.5004, 0.8338, 0.5506], ["Ga", 0.4998, 0.3332, 0.5511], ["Ga", 0.6658, 0.6677, 0.5508], ["Ga", 0.8341, 0.9998, 0.5514], ["Ga", 0.666, 0.1656, 0.5514], ["Ga", 0.8339, 0.5007, 0.5511], ["Ga", 0.9998, 0.8343, 0.5506], ["Ga", 0.0005, 0.333, 0.5506], ["N", 0.0, 0.5, 0.5369], ["N", 0.1667, 0.8333, 0.5369], ["N", 0.0, 0.0, 0.5369], ["N", 0.1667, 0.3333, 0.5369], ["N", 0.3333, 0.6667, 0.5369], ["N", 0.3333, 0.1667, 0.5369], ["N", 0.5, 0.5, 0.5369], ["N", 0.6667, 0.8333, 0.5369], ["N", 0.5, 0.0, 0.5369], ["N", 0.6667, 0.3333, 0.5369], ["N", 0.8333, 0.6667, 0.5369], ["N", 0.8333, 0.1667, 0.5369], ["Ga", 0.0, 0.5, 0.4946], ["Ga", 0.1667, 0.8333, 0.4946], ["Ga", 0.0, 0.0, 0.4946], ["Ga", 0.1667, 0.3333, 0.4946], ["Ga", 0.3333, 0.6667, 0.4946], ["Ga", 0.3333, 0.1667, 0.4946], ["Ga", 0.5, 0.5, 0.4946], ["Ga", 0.6667, 0.8333, 0.4946], ["Ga", 0.5, 0.0, 0.4946], ["Ga", 0.6667, 0.3333, 0.4946], ["Ga", 0.8333, 0.6667, 0.4946], ["Ga", 0.8333, 0.1667, 0.4946], ["N", 0.1667, 0.6667, 0.4807], ["N", 0.3333, 1.0, 0.4807], ["N", 0.1667, 0.1667, 0.4807], ["N", 0.3333, 0.5, 0.4807], ["N", 0.5, 0.8333, 0.4807], ["N", 0.5, 0.3333, 0.4807], ["N", 0.6667, 0.6667, 0.4807], ["N", 0.8333, 1.0, 0.4807], ["N", 0.6667, 0.1667, 0.4807], ["N", 0.8333, 0.5, 0.4807], ["N", 0.0, 0.8333, 0.4807], ["N", 1.0, 0.3333, 0.4807], ["Ga", 0.1667, 0.6667, 0.4384], ["Ga", 0.3333, 1.0, 0.4384], ["Ga", 0.1667, 0.1667, 0.4384], ["Ga", 0.3333, 0.5, 0.4384], ["Ga", 0.5, 0.8333, 0.4384], ["Ga", 0.5, 0.3333, 0.4384], ["Ga", 0.6667, 0.6667, 0.4384], ["Ga", 0.8333, 1.0, 0.4384], ["Ga", 0.6667, 0.1667, 0.4384], ["Ga", 0.8333, 0.5, 0.4384], ["Ga", 0.0, 0.8333, 0.4384], ["Ga", 1.0, 0.3333, 0.4384], ["N", 0.0, 0.5, 0.4246], ["N", 0.1667, 0.8333, 0.4246], ["N", 0.0, 0.0, 0.4246], ["N", 0.1667, 0.3333, 0.4246], ["N", 0.3333, 0.6667, 0.4246], ["N", 0.3333, 0.1667, 0.4246], ["N", 0.5, 0.5, 0.4246], ["N", 0.6667, 0.8333, 0.4246], ["N", 0.5, 0.0, 0.4246], ["N", 0.6667, 0.3333, 0.4246], ["N", 0.8333, 0.6667, 0.4246], ["N", 0.8333, 0.1667, 0.4246], ["Ga", 0.0, 0.5, 0.3822], ["Ga", 0.1667, 0.8333, 0.3822], ["Ga", 0.0, 0.0, 0.3822], ["Ga", 0.1667, 0.3333, 0.3822], ["Ga", 0.3333, 0.6667, 0.3822], ["Ga", 0.3333, 0.1667, 0.3822], ["Ga", 0.5, 0.5, 0.3822], ["Ga", 0.6667, 0.8333, 0.3822], ["Ga", 0.5, 0.0, 0.3822], ["Ga", 0.6667, 0.3333, 0.3822], ["Ga", 0.8333, 0.6667, 0.3822], ["Ga", 0.8333, 0.1667, 0.3822], ["N", 0.1667, 0.6667, 0.3684], ["N", 0.3333, 1.0, 0.3684], ["N", 0.1667, 0.1667, 0.3684], ["N", 0.3333, 0.5, 0.3684], ["N", 0.5, 0.8333, 0.3684], ["N", 0.5, 0.3333, 0.3684], ["N", 0.6667, 0.6667, 0.3684], ["N", 0.8333, 1.0, 0.3684], ["N", 0.6667, 0.1667, 0.3684], ["N", 0.8333, 0.5, 0.3684], ["N", 0.0, 0.8333, 0.3684], ["N", 1.0, 0.3333, 0.3684], ["H", 0.3333, 1.0, 0.3463], ["H", 0.1667, 0.1667, 0.3463], ["H", 0.3333, 0.5, 0.3463], ["H", 0.5, 0.8333, 0.3463], ["H", 0.6667, 0.6667, 0.3463], ["H", 0.6667, 0.1667, 0.3463], ["H", 0.8333, 0.5, 0.3463], ["H", 0.0, 0.8333, 0.3463], ["H", 1.0, 0.3333, 0.3463], ["Ga", 0.9931, 0.4944, 0.999], ["Ga", 0.1672, 0.8276, 0.9988], ["Ga", 0.9996, 0.9983, 0.9973], ["Ga", 0.1683, 0.3347, 0.9966], ["Ga", 0.337, 0.6706, 0.0006], ["Ga", 0.3365, 0.1668, 0.9969], ["Ga", 0.5025, 0.5014, 0.008], ["Ga", 0.6628, 0.8298, 0.9995], ["Ga", 0.5074, 0.0001, 0.999], ["Ga", 0.6704, 0.3424, 0.0001], ["Ga", 0.8363, 0.6681, 0.0], ["Ga", 0.8296, 0.1655, 0.0076], ["N", 0.1639, 0.6598, 0.0138], ["N", 0.3372, 0.9996, 0.0121], ["N", 0.1678, 0.167, 0.0115], ["N", 0.3328, 0.499, 0.0137], ["N", 0.5028, 0.8348, 0.015], ["N", 0.4984, 0.3317, 0.0144], ["N", 0.6694, 0.6678, 0.0152], ["N", 0.8323, 0.9981, 0.0134], ["N", 0.667, 0.1734, 0.0149], ["N", 0.8353, 0.5033, 0.0149], ["N", 0.0033, 0.8362, 0.0134], ["N", 0.0016, 0.3311, 0.0137], ["Ga", 0.1658, 0.6661, 0.0556], ["Ga", 0.3336, 0.9996, 0.0548], ["Ga", 0.167, 0.1666, 0.0544], ["Ga", 0.3312, 0.4998, 0.0565], ["Ga", 0.5004, 0.8339, 0.0563], ["Ga", 0.4991, 0.3307, 0.0567], ["Ga", 0.669, 0.6684, 0.0571], ["Ga", 0.8338, 0.9979, 0.0564], ["Ga", 0.6646, 0.1673, 0.057], ["Ga", 0.8341, 0.5009, 0.0563], ["Ga", 0.0012, 0.8341, 0.0554], ["Ga", 0.0024, 0.3353, 0.0564], ["N", 0.0, 0.5, 0.07], ["N", 0.1667, 0.8333, 0.07], ["N", 0.0, 0.0, 0.07], ["N", 0.1667, 0.3333, 0.07], ["N", 0.3333, 0.6667, 0.07], ["N", 0.3333, 0.1667, 0.07], ["N", 0.5, 0.5, 0.07], ["N", 0.6667, 0.8333, 0.07], ["N", 0.5, 0.0, 0.07], ["N", 0.6667, 0.3333, 0.07], ["N", 0.8333, 0.6667, 0.07], ["N", 0.8333, 0.1667, 0.07], ["Ga", 0.0, 0.5, 0.1124], ["Ga", 0.1667, 0.8333, 0.1124], ["Ga", 0.0, 0.0, 0.1124], ["Ga", 0.1667, 0.3333, 0.1124], ["Ga", 0.3333, 0.6667, 0.1124], ["Ga", 0.3333, 0.1667, 0.1124], ["Ga", 0.5, 0.5, 0.1124], ["Ga", 0.6667, 0.8333, 0.1124], ["Ga", 0.5, 0.0, 0.1124], ["Ga", 0.6667, 0.3333, 0.1124], ["Ga", 0.8333, 0.6667, 0.1124], ["Ga", 0.8333, 0.1667, 0.1124], ["N", 0.1667, 0.6667, 0.1262], ["N", 0.3333, 1.0, 0.1262], ["N", 0.1667, 0.1667, 0.1262], ["N", 0.3333, 0.5, 0.1262], ["N", 0.5, 0.8333, 0.1262], ["N", 0.5, 0.3333, 0.1262], ["N", 0.6667, 0.6667, 0.1262], ["N", 0.8333, 1.0, 0.1262], ["N", 0.6667, 0.1667, 0.1262], ["N", 0.8333, 0.5, 0.1262], ["N", 0.0, 0.8333, 0.1262], ["N", 1.0, 0.3333, 0.1262], ["Ga", 0.1667, 0.6667, 0.1686], ["Ga", 0.3333, 1.0, 0.1686], ["Ga", 0.1667, 0.1667, 0.1686], ["Ga", 0.3333, 0.5, 0.1686], ["Ga", 0.5, 0.8333, 0.1686], ["Ga", 0.5, 0.3333, 0.1686], ["Ga", 0.6667, 0.6667, 0.1686], ["Ga", 0.8333, 1.0, 0.1686], ["Ga", 0.6667, 0.1667, 0.1686], ["Ga", 0.8333, 0.5, 0.1686], ["Ga", 0.0, 0.8333, 0.1686], ["Ga", 1.0, 0.3333, 0.1686], ["N", 0.0, 0.5, 0.1824], ["N", 0.1667, 0.8333, 0.1824], ["N", 0.0, 0.0, 0.1824], ["N", 0.1667, 0.3333, 0.1824], ["N", 0.3333, 0.6667, 0.1824], ["N", 0.3333, 0.1667, 0.1824], ["N", 0.5, 0.5, 0.1824], ["N", 0.6667, 0.8333, 0.1824], ["N", 0.5, 0.0, 0.1824], ["N", 0.6667, 0.3333, 0.1824], ["N", 0.8333, 0.6667, 0.1824], ["N", 0.8333, 0.1667, 0.1824], ["Ga", 0.0, 0.5, 0.2247], ["Ga", 0.1667, 0.8333, 0.2247], ["Ga", 0.0, 0.0, 0.2247], ["Ga", 0.1667, 0.3333, 0.2247], ["Ga", 0.3333, 0.6667, 0.2247], ["Ga", 0.3333, 0.1667, 0.2247], ["Ga", 0.5, 0.5, 0.2247], ["Ga", 0.6667, 0.8333, 0.2247], ["Ga", 0.5, 0.0, 0.2247], ["Ga", 0.6667, 0.3333, 0.2247], ["Ga", 0.8333, 0.6667, 0.2247], ["Ga", 0.8333, 0.1667, 0.2247], ["N", 0.1667, 0.6667, 0.2386], ["N", 0.3333, 1.0, 0.2386], ["N", 0.1667, 0.1667, 0.2386], ["N", 0.3333, 0.5, 0.2386], ["N", 0.5, 0.8333, 0.2386], ["N", 0.5, 0.3333, 0.2386], ["N", 0.6667, 0.6667, 0.2386], ["N", 0.8333, 1.0, 0.2386], ["N", 0.6667, 0.1667, 0.2386], ["N", 0.8333, 0.5, 0.2386], ["N", 0.0, 0.8333, 0.2386], ["N", 1.0, 0.3333, 0.2386], ["H", 0.3333, 1.0, 0.2606], ["H", 0.1667, 0.1667, 0.2606], ["H", 0.3333, 0.5, 0.2606], ["H", 0.5, 0.8333, 0.2606], ["H", 0.6667, 0.6667, 0.2606], ["H", 0.6667, 0.1667, 0.2606], ["H", 0.8333, 0.5, 0.2606], ["H", 0.0, 0.8333, 0.2606], ["H", 1.0, 0.3333, 0.2606], ["O", 0.487, 0.0337, 0.8098], ["O", 0.3925, 0.967, 0.912], ["Hf", 0.3845, 0.0749, 0.7286], ["Hf", 0.419, 0.4489, 0.7357], ["O", 0.5312, 0.2029, 0.6994], ["Hf", 0.9645, 0.9581, 0.8098], ["O", 0.4223, 0.7659, 0.7883], ["La", 0.7177, 0.3598, 0.7367], ["O", 0.6705, 0.6456, 0.9098], ["O", 0.6935, 0.9101, 0.7669], ["O", 0.6647, 0.586, 0.8116], ["La", 0.5128, 0.8117, 0.7373], ["O", 0.6609, 0.4914, 0.6988], ["O", 0.3485, 0.3409, 0.6951], ["O", 0.2091, 0.0373, 0.7073], ["O", 0.5145, 0.8678, 0.8715], ["O", 0.0318, 0.0148, 0.6477], ["O", 0.1755, 0.3294, 0.6483], ["O", 0.2485, 0.811, 0.8364], ["La", 0.1516, 0.3282, 0.8014], ["O", 0.337, 0.5913, 0.9066], ["O", 0.664, 0.3667, 0.9617], ["O", 0.214, 0.0131, 0.8754], ["O", 0.9627, 0.7825, 0.9106], ["O", 0.9876, 0.2162, 0.877], ["Hf", 0.524, 0.3418, 0.6713], ["O", 0.7498, 0.8739, 0.8191], ["Hf", 0.8172, 0.5544, 0.8049], ["Hf", 0.581, 0.7127, 0.7989], ["La", 0.4277, 0.0275, 0.8605], ["O", 0.9517, 0.1194, 0.7891], ["O", 0.8136, 0.3036, 0.9038], ["O", 0.1495, 0.1385, 0.8224], ["Hf", 0.0049, 0.7698, 0.7431], ["O", 0.6715, 0.3422, 0.6468], ["O", 0.8802, 0.3587, 0.7001], ["O", 0.1071, 0.7802, 0.6449], ["La", 0.6441, 0.0658, 0.6734], ["La", 0.5134, 0.8287, 0.9261], ["O", 0.9622, 0.4606, 0.9602], ["O", 0.7686, 0.1911, 0.8423], ["O", 0.1632, 0.8035, 0.96], ["La", 0.5353, 0.4491, 0.8549], ["O", 0.3982, 0.9159, 0.713], ["Hf", 0.0016, 0.3254, 0.6726], ["Hf", 0.8096, 0.809, 0.9334], ["O", 0.4986, 0.4976, 0.6476], ["O", 0.4495, 0.243, 0.8308], ["La", 0.1834, 0.9793, 0.9291], ["La", 0.7597, 0.9881, 0.8635], ["Hf", 0.1407, 0.1494, 0.8679], ["La", 0.9616, 0.1926, 0.9282], ["La", 0.0295, 0.7642, 0.8628], ["O", 0.2472, 0.4194, 0.7539], ["La", 0.9058, 0.021, 0.7368], ["La", 0.894, 0.5709, 0.6709], ["Hf", 0.4792, 0.1981, 0.7911], ["O", 0.0138, 0.4816, 0.6456], ["La", 0.5644, 0.1801, 0.9309], ["O", 0.8508, 0.1854, 0.6465], ["Hf", 0.1689, 0.1391, 0.6753], ["O", 0.1775, 0.4999, 0.6929], ["O", 0.6605, 0.7997, 0.9612], ["O", 0.3562, 0.1775, 0.9574], ["O", 0.5743, 0.1316, 0.7542], ["O", 0.0577, 0.6794, 0.71], ["O", 0.6629, 0.8733, 0.6467], ["O", 0.3423, 0.1901, 0.6483], ["O", 0.4657, 0.6158, 0.7044], ["O", 0.31, 0.0168, 0.7709], ["O", 0.8654, 0.5903, 0.7609], ["Hf", 0.9156, 0.3654, 0.8637], ["O", 0.7802, 0.9646, 0.9138], ["O", 0.577, 0.0211, 0.9623], ["O", 0.6849, 0.3465, 0.7914], ["O", 0.8262, 0.6713, 0.9612], ["O", 0.9779, 0.9897, 0.9575], ["O", 0.8895, 0.8145, 0.7159], ["O", 0.1686, 0.3551, 0.9571], ["O", 0.3551, 0.6836, 0.962], ["O", 0.4374, 0.5827, 0.8278], ["O", 0.841, 0.4972, 0.8458], ["La", 0.2594, 0.777, 0.6735], ["O", 0.9071, 0.3257, 0.762], ["La", 0.1549, 0.6058, 0.9352], ["La", 0.0855, 0.5053, 0.7393], ["O", 0.4506, 0.9666, 0.6463], ["O", 0.345, 0.653, 0.6452], ["O", 0.1552, 0.7273, 0.7662], ["O", 0.006, 0.9213, 0.7683], ["La", 0.2949, 0.6212, 0.8592], ["Hf", 0.3046, 0.8507, 0.7945], ["Hf", 0.3381, 0.5043, 0.6703], ["O", 0.5405, 0.3456, 0.9011], ["O", 0.0607, 0.5687, 0.8857], ["O", 0.4485, 0.2945, 0.7528], ["O", 0.034, 0.1855, 0.6971], ["O", 0.9562, 0.7613, 0.8155], ["La", 0.7424, 0.1333, 0.7912], ["O", 0.8063, 0.6788, 0.6445], ["O", 0.304, 0.3553, 0.8701], ["O", 0.9607, 0.9582, 0.8561], ["La", 0.708, 0.7493, 0.6796], ["La", 0.7929, 0.5155, 0.9233], ["La", 0.3589, 0.3919, 0.922], ["O", 0.7008, 0.9412, 0.7066], ["O", 0.1528, 0.1719, 0.9124], ["O", 0.0825, 0.4339, 0.8344], ["O", 0.5416, 0.6133, 0.7605]]}, "definitions": "The barrier for holes is the channel's valence edge less the insulator's, and that for electrons is the insulator's conduction edge less the channel's. By our own rule, the glass's valence edge passes over one filled level for every 20 anions, which in oxides usually puts it 0.2 to 0.7 eV under the highest, and with nitrogen can put it further. Its conduction edge passes over up to as many empty levels that are spread over fewer than ten atoms.", "run_times": ["r²SCAN and HSE06 on the channel's crystal (4 atoms): 11 s on 16 vCPUs (Intel Xeon).", "melt, quench and vibrations of the glass with PET-MAD, 6 runs (100 atoms): 1,805 to 3,463 s each on 4 vCPUs (AMD EPYC).", "r²SCAN relaxation of the glass in the DFT code, 6 runs (100 atoms): 272 to 474 s each on 16 vCPUs (AMD EPYC, Intel Xeon).", "levels of the glass in the DFT code, once with HSE06 and twice with dielectric-dependent PBE0, 6 runs (100 atoms): 453 to 999 s each on 16 vCPUs (AMD EPYC, Intel Xeon).", "melt and quench of the insulator on the channel with PET-MAD, 10 runs (277 atoms): 908 to 1,810 s each on 16 vCPUs (AMD EPYC, Intel Xeon).", "r²SCAN relaxation of the stack in the DFT code, 10 runs (367 atoms): 410 to 1,238 s each on 16 vCPUs (AMD EPYC, Intel Xeon)."]}